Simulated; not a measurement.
{"formula": "CuN4O10", "space_group": "P2_1/m", "property": "magnetic ground state among collinear orders", "method": {"name": "r²SCAN+rVV10", "program": "dft", "known_error": "On insulators without a U in our tests, it told rightly whether a magnet has a net moment or is an antiferromagnet in 124 of 135, missed measured ordered moments by 0.4 μB on average, and gave an order to 9 of 22 that really have none. Its competing phases and elements may have used any of our builds. Put on one zero, their energies agreed within 0.13 meV per atom in nine of ten, but about one magnetic run in fifty ended in another state."}, "notes": ["The moments are spins alone, and a site's is that within a sphere whose radius is about 0.4 of its atom's shortest bond.", "A label such as O3 counts that element's sites, in the structure's order.", "r²SCAN binds monovalent Cu in oxides too weakly against divalent Cu and the metal, by about 0.1 eV for each Cu atom in our test against measurement. So it makes Cu₂O unstable against CuO and Cu, though the real one is stable.", "Without a U, the gap in r²SCAN+rVV10 of a compound with moments on an open d shell can be several times too narrow."], "caution": "Some of these results are doubtful; see the notes after them.", "values": {"magnetic_order": "antiferromagnetic", "kind_of_order_is_decided_in_this_method": true, "net_moment_μB_per_formula_unit": 0.0, "site_moments_μB": {"Cu": [0.66, -0.66], "O3": [0.04, -0.04], "O4": [0.05, -0.05]}, "list_of_orders": [{"order": "spins opposed in all of the Cu–Cu pairs at 4.62 Å, all at 5.50 Å and none at 6.88 Å", "energy_meV_per_magnetic_atom": -24}, {"order": "spins opposed in all of the Cu–Cu pairs at 4.62 Å, all at 5.50 Å and all at 6.88 Å", "energy_meV_per_magnetic_atom": -24}, {"order": "the ground state's order (spins opposed in none of the Cu–Cu pairs at 4.62 Å, all at 5.50 Å and none at 6.88 Å)", "energy_meV_per_magnetic_atom": -23}, {"order": "spins opposed in none of the Cu–Cu pairs at 4.62 Å, all at 5.50 Å and all at 6.88 Å", "energy_meV_per_magnetic_atom": -23}, {"order": "parallel spins", "energy_meV_per_magnetic_atom": 0}]}, "structure": {"cell": {"a": 4.627, "b": 10.982, "c": 6.886, "beta": 99.91}, "sites": [["Cu", "2a", 0, 0, 0], ["N", "2e", 0.1392, 0.25, 0.0649], ["N", "2e", 0.6593, 0.25, 0.4282], ["N", "4f", 0.4892, 0.5604, 0.2854], ["O", "2e", 0.265, 0.25, 0.9241], ["O", "2e", 0.882, 0.25, 0.5104], ["O", "4f", 0.0686, 0.1531, 0.1467], ["O", "4f", 0.2234, 0.5915, 0.2174], ["O", "4f", 0.3881, 0.5196, 0.7941], ["O", "4f", 0.3866, 0.1145, 0.5645]], "relaxed_in": "r²SCAN+rVV10", "starting_structure": "a calculated one from the Open Quantum Materials Database"}, "ground_state": {"method": "r²SCAN+rVV10", "program": "dft", "energy_above_hull_meV_per_atom": 16}, "notes_on_the_results": {"notes": ["By their coarse meshes of k-points, the list's energies can be several meV off.", "Spins are parallel out to 4.63 Å, and opposed in all of the Cu–Cu pairs at 5.49 Å and in none at 6.89 Å. The spins form alternating (010) layers, 5.5 Å apart.", "This is the lowest state found from 13 collinear starts. The list's distances and energies, per Cu, are from rougher runs with fewer k-points, on the structure relaxed from parallel spins. With the two compared states relaxed and with the full k-points, this state lies 24 meV per Cu below parallel spins. The order that is lowest in the list has no final run to set against this one, so the pattern of the opposed spins is in doubt. The list leaves out further states, from −12.1 up."]}}